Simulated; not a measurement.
{"series": "Binding of SO₄²⁻, to give Ag(I) with n × sulfate, at a net charge of +1 − 2n", "what_changes": "the number of ligands, n", "about": "These values are gathered from the members' own records, and the series may have further members that aren't given here. A pair of members is compared in the methods that have both. The methods disagree on it if two put it in opposite orders, each by more than any stated margin, and it's otherwise too close to tell if one is within that margin. Signs are counted likewise. A percentage is null where the mean size is within the margin. Agreement between methods doesn't show that they're right.", "quantities": [{"quantity": "log₁₀ K of binding, with 12 outer waters", "methods_and_checks": ["Single points in def2-TZVPD and SMD water, with any CCSD(T) in a local approximation (DLPNO) and near its basis limit, on B3LYP-D4's structures and vibrations of the lowest forms that a learned potential proposed, at 25 °C. Any CCSD(T) has ωB97M-V's outer waters. All methods share their arrangements, which scatter by about 6 kJ/mol a solute, so small differences between members may be chance. Against 553 binding constants that were measured, or follow from measured constants, ωB97M-V's values with 12 outer waters were 2.5 powers of ten off on average (50% of their mean size), with a mean error of +1.8. The other methods' average misses were: PBE0-D3(BJ) 3.3, r²SCAN-D4 2.9, CCSD(T) 2.5 (on 131). Between like-charged cases that differ only in the ion or the ligand, the 2741 changes were off by 67% of their measured mean size, and 92% of the 1754 of a power of ten or more had the right sign. Within one oxidation state, the 2708 changes were off by 67% of their measured mean size, and 92% of the 1736 of a power of ten or more had the right sign. The check of ωB97M-V, whose marks were 2 powers of ten, 50% and 85%, was missed."], "members": [{"member": "n = 1", "note": "[Ag(H₂O)₄]⁺ + SO₄²⁻ ⇌ [Ag(SO₄)(H₂O)₃]⁻ + H₂O. Its record lists a doubt.", "ωB97M-V": -0.5, "PBE0-D3(BJ)": 0.7, "r²SCAN-D4": -0.2}, {"member": "n = 2", "note": "[Ag(SO₄)(H₂O)₃]⁻ + SO₄²⁻ ⇌ [Ag(SO₄)₂(H₂O)]³⁻ + 2 H₂O. Its record lists a doubt.", "ωB97M-V": -2.5, "PBE0-D3(BJ)": -0.9, "r²SCAN-D4": -1.9}], "agreement": {"margin": 0.5, "all methods": {"on_each_member's_sign": {"agree": 1, "disagree": 0, "too_close_to_tell": 1}, "on_each_pair's_order": {"agree": 1, "disagree": 0}}, "PBE0-D3(BJ) against ωB97M-V": {"on_each_member's_sign": {"agree": 1, "disagree": 0, "too_close_to_tell": 1}, "on_each_pair's_order": {"agree": 1, "disagree": 0}, "mean_difference": 1.4, "mean_absolute_difference_as_percent_of_the_mean_size": 93.3, "mean_absolute_difference_in_changes_between_members_as_percent_of_their_mean_size": 20.0}, "r²SCAN-D4 against ωB97M-V": {"on_each_member's_sign": {"agree": 1, "disagree": 0, "too_close_to_tell": 1}, "on_each_pair's_order": {"agree": 1, "disagree": 0}, "mean_difference": 0.45, "mean_absolute_difference_as_percent_of_the_mean_size": 30.0, "mean_absolute_difference_in_changes_between_members_as_percent_of_their_mean_size": 15.0}}}, {"quantity": "log₁₀ K of binding, with no outer waters", "methods_and_checks": ["Single points in def2-TZVPD and SMD water, with any CCSD(T) in a local approximation (DLPNO) and near its basis limit, on B3LYP-D4's structures and vibrations of the lowest forms that a learned potential proposed, at 25 °C. Each species' form was chosen by ωB97M-V, allowing for outer waters, and so needn't be its lowest without them, or in another method. Against 553 binding constants that were measured, or follow from measured constants, ωB97M-V's values with no outer waters were 9.3 powers of ten off on average (185% of their mean size), with a mean error of +9.3. The other methods' average misses were: PBE0-D3(BJ) 10.0, r²SCAN-D4 10.1, LC-ωPBE-D3(BJ) 10.4, CCSD(T) 9.1 (on 188). Between like-charged cases that differ only in the ion or the ligand, the 2741 changes were off by 121% of their measured mean size, and 93% of the 1754 of a power of ten or more had the right sign. Within one oxidation state, the 2708 changes were off by 120% of their measured mean size, and 93% of the 1736 of a power of ten or more had the right sign. The check of ωB97M-V, whose marks were 2 powers of ten, 50% and 85%, was missed."], "members": [{"member": "n = 1", "note": "[Ag(H₂O)₅]⁺ + SO₄²⁻ ⇌ [Ag(SO₄)(H₂O)₃]⁻ + 2 H₂O. Its record lists a doubt.", "ωB97M-V": 6.2, "PBE0-D3(BJ)": 7.3, "r²SCAN-D4": 7.4, "LC-ωPBE-D3(BJ)": 6.8, "CCSD(T)": 7.5}, {"member": "n = 2", "note": "[Ag(SO₄)(H₂O)₃]⁻ + SO₄²⁻ ⇌ [Ag(SO₄)₂]³⁻ + 3 H₂O. Its record lists a doubt.", "ωB97M-V": 2.3, "PBE0-D3(BJ)": 3.0, "r²SCAN-D4": 3.2, "LC-ωPBE-D3(BJ)": 3.8}], "agreement": {"margin": 0.5, "all methods": {"on_each_member's_sign": {"agree": 2, "disagree": 0}, "on_each_pair's_order": {"agree": 1, "disagree": 0}}, "PBE0-D3(BJ) against ωB97M-V": {"on_each_member's_sign": {"agree": 2, "disagree": 0}, "on_each_pair's_order": {"agree": 1, "disagree": 0}, "mean_difference": 0.9, "mean_absolute_difference_as_percent_of_the_mean_size": 21.2, "mean_absolute_difference_in_changes_between_members_as_percent_of_their_mean_size": 10.3}, "r²SCAN-D4 against ωB97M-V": {"on_each_member's_sign": {"agree": 2, "disagree": 0}, "on_each_pair's_order": {"agree": 1, "disagree": 0}, "mean_difference": 1.05, "mean_absolute_difference_as_percent_of_the_mean_size": 24.7, "mean_absolute_difference_in_changes_between_members_as_percent_of_their_mean_size": 7.7}, "LC-ωPBE-D3(BJ) against ωB97M-V": {"on_each_member's_sign": {"agree": 2, "disagree": 0}, "on_each_pair's_order": {"agree": 1, "disagree": 0}, "mean_difference": 1.05, "mean_absolute_difference_as_percent_of_the_mean_size": 24.7, "mean_absolute_difference_in_changes_between_members_as_percent_of_their_mean_size": 23.1}}}, {"quantity": "the product's shortest bond from the centre to that ligand, in Å", "methods_and_checks": ["B3LYP-D4 in C-PCM water, with no outer waters. Each species' form was chosen by ωB97M-V, allowing for outer waters, and so needn't be its lowest without them, or in another method."], "members": [{"member": "n = 1", "note": "In [Ag(SO₄)(H₂O)₃]⁻.", "B3LYP-D4": 2.337}, {"member": "n = 2", "note": "In [Ag(SO₄)₂]³⁻.", "B3LYP-D4": 2.118}]}]}